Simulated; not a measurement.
{"formula": "Zn3GaB6PO12", "space_group": "R3m", "property": "dielectric response", "method": {"name": "r²SCAN perturbation theory, at 0 K", "program": "dft", "known_error": "In our tests against measurements, in r²SCAN, electronic permittivities of main-group and closed-shell compounds were typically 4% too high (65 crystals), and static ones under 20 were 4% off (85, mostly measured at room temperature)."}, "notes": ["The indices and the reflectance, at normal incidence, hold well below the gap and above the vibrations, and the polarisability is by Clausius and Mossotti's relation. A single permittivity is a mean over directions, and the single index and the reflectance follow from the mean electronic permittivity. The principal indices are listed lowest first, and the birefringence is their spread.", "Tensors have x along a and y in the plane of a and b, and a Born tensor is that of the atom at its site's listed position, with a row for each direction of the field. An element's sites are numbered in the structure's order.", "The listed frequencies are harmonic, at Γ and transverse, with each degenerate set given once. Stability away from Γ wasn't calculated.", "The static permittivity is for a cell that keeps its shape, so it leaves out any part from a piezoelectric strain.", "The remaining notes are on the crystal's structure and ground state.", "The gap in r²SCAN is typically 20 to 30% too narrow, by our tests."], "structure": {"cell": {"a": 10.799, "c": 6.58}, "sites": [["Zn", "9b", 0.1115, 0.8885, 0], ["Ga", "3a", 0, 0, 0.4594], ["B", "18c", 0.0835, 0.4147, 0.2781], ["P", "3a", 0, 0, 0.1196], ["O", "9b", 0.0917, 0.9083, 0.5885], ["O", "9b", 0.1906, 0.8094, 0.1999], ["O", "18c", 0.0501, 0.3821, 0.494]], "relaxed_in": "r²SCAN", "starting_structure": "a calculated one from the Materials Project"}, "values": {"static_permittivity": 7.77, "electronic_permittivity": 3.49, "ionic_permittivity": 4.28, "refractive_index": 1.87, "principal_refractive_indices": [1.862, 1.862, 1.88], "birefringence": 0.017, "reflectance_below_the_gap": 0.092, "electronic_polarisability_Å3_per_formula_unit": 24.0, "static_permittivity_tensor": [[7.94, 0, 0], [0, 7.94, 0], [0, 0, 7.43]], "electronic_permittivity_tensor": [[3.47, 0, 0], [0, 3.47, 0], [0, 0, 3.53]], "born_charges_e": [{"site": "Zn", "mean": 1.98, "tensor": [[2.06, -0.1, -0.07], [-0.1, 1.95, 0.04], [-0.14, 0.08, 1.92]]}, {"site": "Ga", "mean": 2.76, "tensor": [[2.59, 0, 0], [0, 2.59, 0], [0, 0, 3.12]]}, {"site": "B", "mean": 2.63, "tensor": [[2.63, 0.2, 0.06], [-0.03, 2.62, 0.08], [-0.03, -0.19, 2.64]]}, {"site": "P", "mean": -0.97, "tensor": [[-0.88, 0, 0], [0, -0.88, 0], [0, 0, -1.16]]}, {"site": "O1", "mean": -1.99, "tensor": [[-2.03, -0.29, -0.34], [-0.29, -2.36, 0.2], [-0.48, 0.28, -1.58]]}, {"site": "O2", "mean": -1.96, "tensor": [[-2.03, -0.31, -0.31], [-0.31, -2.39, 0.18], [-0.19, 0.11, -1.45]]}, {"site": "O3", "mean": -1.95, "tensor": [[-1.22, -0.08, -0.02], [0.02, -2.2, 0.33], [0.04, 0.29, -2.41]]}], "infrared_active_frequencies_cm-1": [141, 148, 155, 178, 196, 211, 245, 259, 272, 303, 405, 406, 410, 437, 440, 452, 458, 611, 649, 654, 689, 695, 698, 718, 779, 812, 835, 920, 925, 967, 1013, 1042, 1064, 1083, 1097], "permittivity_that_each_adds": [0.05, 0.04, 0.03, 0.15, 1.03, 0.44, 0.08, 0.05, 0.2, 0.0, 0.07, 0.0, 0.0, 0.06, 0.0, 0.0, 0.02, 0.06, 0.04, 0.03, 0.1, 0.1, 0.01, 0.21, 0.05, 0.21, 0.33, 0.39, 0.23, 0.0, 0.11, 0.04, 0.09, 0.02, 0.02], "other_optical_frequencies_cm-1": [138, 295, 412, 426, 666, 774, 814, 916, 1072], "highest_polar_longitudinal_frequency_cm-1": 1171}, "ground_state": {"method": "r²SCAN", "program": "dft", "energy_above_hull_meV_per_atom": 0, "magnetic_order": "none"}, "notes_on_the_results": {"notes": ["Of the 4.28 that the ions add to the mean permittivity, 1.03 comes from the vibration at 196 cm⁻¹ (kinetic energy 62% O, 17% Zn and 13% Ga), 0.44 from that at 211 cm⁻¹ (55% O and 31% Zn) and 0.39 from that at 920 cm⁻¹ (52% B and 48% O). The lowest vibration that adds 0.1 or more is at 178 cm⁻¹ (70% Zn and 21% Ga), and adds 0.15. The polar vibrations' mean frequency, weighted by what each adds and taken over inverse squares, is 286 cm⁻¹. That leaves out those under 155 cm⁻¹, which together add only 0.09.", "The lowest optical vibration's kinetic energy is 87% Zn and 10% O, and the highest one's 51% B and 49% O."]}, "run_times": {"this_property": ["r²SCAN DFPT Γ-point phonons, permittivity and Born charges with their ground state (23 atoms, 54 k-points, further k-points of its own for the field's response): 33 s on 16 vCPUs (AMD EPYC)."]}}